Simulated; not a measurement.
{"formula": "LaY3Ag4", "space_group": "P4/mmm", "property": "relaxed structure and formation energy", "method": {"name": "r²SCAN", "program": "dft", "known_error": "On alloys and other crystals with few anions or none in our tests, it missed measured formation enthalpies by 0.05 eV per atom and volumes by 1.5% on average. Its competing phases and elements may have used any of our builds. Put on one zero, their energies agreed within 0.13 meV per atom in nine of ten, but about one magnetic run in fifty ended in another state."}, "notes": ["A learned potential took the relaxation's first steps, and DFT finished it. No distortion of lower symmetry was looked for, except any that an order of spins or orbitals brings, so the crystal may be unstable against one.", "The hull is built from a list of measured and predicted phases of these elements, in the same method. Most of those were relaxed by a learned potential and then loosely by DFT, which in a few left the potential's cell as it was.", "In our tests the cohesive energies of 22 transition metals missed by 0.4 eV per atom on average, and a compound carries its elements' errors in proportion.", "The states at the Fermi level are averaged over about 0.1 eV.", "A label such as Y1 counts that element's sites, in the structure's order.", "The formation energy is relative to double hcp La, hcp Y (ferromagnetic in r²SCAN, unlike the real metal; the moments lower that metal by about 40 meV per Y atom) and fcc Ag.", "Our list of phases has no other structure of this formula, so none was compared."], "caution": "Some of these results are doubtful; see the notes after them.", "values": {"formation_energy_eV_per_atom": -0.306, "energy_above_hull_meV_per_atom": 4, "cohesive_energy_eV_per_atom": 3.78, "band_gap_eV": 0.0, "states_at_fermi_level_per_eV_per_atom": 0.64, "unenhanced_sommerfeld_coefficient_mJ_per_K2_per_mol_of_atoms": 1.51, "density_g_per_cm3": 7.03, "volume_Å3_per_atom": 24.72, "magnetic_order": "ferromagnetic", "kind_of_order_is_decided_in_this_method": false, "net_moment_μB_per_formula_unit": 0.1, "dimensions_of_bonding": 3, "is_polar": false, "nearest_neighbours_Å": {"Y–Ag": 3.1, "La–Ag": 3.33}, "neighbours": {"La": "8 Ag at 3.33 Å, 4 La at 3.65 Å and 2 Y at 3.81 Å", "Y1": "8 Ag at 3.15 Å and 6 Y (2 at 3.60 and 4 at 3.65 Å)", "Y2": "8 Ag (4 at 3.10 and 4 at 3.14 Å), 5 Y (1 at 3.60 and 4 at 3.65 Å) and 1 La at 3.81 Å", "Ag1": "4 Y at 3.10 Å, 4 La at 3.33 Å and 5 Ag (1 at 3.49 and 4 at 3.65 Å)", "Ag2": "8 Y (4 at 3.14 and 4 at 3.15 Å) and 6 Ag (1 at 3.49, 1 at 3.62 and 4 at 3.65 Å)"}, "lowest_mixture_of_other_formulas": [{"formula": "YAg", "space_group": "Pm-3m", "share_of_atoms": 0.75, "formation_energy_eV_per_atom": -0.323, "structure_is_from": "the Materials Project"}, {"formula": "LaAg", "space_group": "Pnma", "share_of_atoms": 0.25, "formation_energy_eV_per_atom": -0.268, "structure_is_by_analogy": true}], "energy_above_that_mixture_meV_per_atom": 4}, "structure": {"cell": {"a": 3.655, "c": 14.809}, "sites": [["La", "1a", 0, 0, 0], ["Y", "1b", 0, 0, 0.5], ["Y", "2g", 0, 0, 0.2571], ["Ag", "2h", 0.5, 0.5, 0.142], ["Ag", "2h", 0.5, 0.5, 0.3779]], "relaxed_in": "r²SCAN", "before_relaxation": {"source": "a guess, made by putting other elements into another crystal's structure, and relaxing or resizing it with learned potentials", "space_group": "P4/mmm", "cell": {"a": 3.649, "c": 14.895}, "sites": [["La", "1a", 0, 0, 0], ["Y", "1b", 0, 0, 0.5], ["Y", "2g", 0, 0, 0.2574], ["Ag", "2h", 0.5, 0.5, 0.1417], ["Ag", "2h", 0.5, 0.5, 0.3784]]}}, "notes_on_the_results": {"notes": ["The relaxed crystal is itself among the listed phases, one built by analogy with a form of Y₃ScAg₄.", "The magnetic order is undecided, since the lowest states are too close to rank with confidence. DFT often gives a metal weak moments that the real one lacks, so this one's may not be real."]}, "run_times": {"relaxation_and_ground_state": ["The learned potential PET-MAD, first guess at the structure, which DFT may not use (8 atoms): 16 s on 4 vCPUs (Intel Xeon).", "r²SCAN single point, 11 runs: from 9 s (8 atoms, 196 k-points, light settings) to 92 s (16 atoms, 100 k-points, spin-polarised, light settings) on 4 vCPUs (AMD EPYC), summing to 5.8 min.", "r²SCAN single point (16 atoms, 128 k-points, spin-polarised, light settings): 51 s on 16 vCPUs (AMD EPYC).", "r²SCAN relaxation, 3 runs (8 atoms, 5 steps): from 13 s (196 k-points, spin-polarised) to 18 s (484 k-points, spin-polarised) on 16 vCPUs (AMD EPYC), summing to 44 s.", "r²SCAN single point with band energies (8 atoms, 484 k-points, bands at 123 k-points, spin-polarised): 17 s on 16 vCPUs (AMD EPYC).", "Together these used 54 vCPU-minutes."]}}